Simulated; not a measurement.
{"formula": "Sr2IrSi3", "space_group": "Fmmm", "property": "Mössbauer parameters", "of": {"nucleus": "193Ir"}, "method": {"name": "r²SCAN", "program": "dft", "known_error": "These runs use's own PAW data, which differ from the ground state's."}, "notes": ["Spin–orbit coupling is left out, which can move the gradients at and beside Ir. In our tests it moved some heavy elements' by next to nothing, and Bi's in Bi₂Se₃ by over half."], "values": {"sites": {"Ir": {"isomer_shift_mm_per_s": 0.86, "quadrupole_splitting_mm_per_s": 5.0, "Vzz_1e21_V_per_m2": 32.4, "asymmetry": 0.02, "Vzz_axis": "along b"}}}, "structure": {"cell": {"a": 8.251, "b": 9.47, "c": 14.265}, "sites": [["Sr", "8f", 0.25, 0.25, 0.25], ["Sr", "8h", 0, 0.2453, 0], ["Ir", "8i", 0, 0, 0.1661], ["Si", "8i", 0, 0, 0.3286], ["Si", "16n", 0.2442, 0, 0.0855]], "relaxed_in": "r²SCAN", "starting_structure": "a calculated one from the Alexandria database"}, "ground_state": {"method": "r²SCAN", "program": "dft", "energy_above_hull_meV_per_atom": 54, "magnetic_order": "none"}, "notes_on_the_results": {"notes": ["The parameters are for atoms at rest. Velocities are for the γ ray of 73 keV. The splitting has the sign of eQVzz, for the ground level's tabulated quadrupole moment Q of +751 mb (Stone, IAEA, INDC(NDS)-0833, 2021).", "By Löwdin's projections in the DFT code, Ir's d orbitals hold 8.19 electrons, and dxy + dx²−y² − (dxz + dyz)/2 − dz² is −0.18, with z along the axis of Vzz. These counts move charge from anions to cations, so they compare only between sites with like neighbours, and to about 0.03 electron. A positive imbalance makes Vzz more positive, but uneven p orbitals, which aren't counted, often outweigh it.", "The isomer shift is against Ir metal, from the density at the nucleus by a straight line that is fitted to the measured shifts of 7 sites. So few sites make the known error itself unsure, and five of them are complex ions, which we calculated in salts of our own choice."]}, "run_times": {"this_property": ["r²SCAN single point with electric field gradients (12 atoms, 720 k-points): 41 s on 4 vCPUs (Intel Xeon).", "r²SCAN single point with electric field gradients on a coarser k-mesh as a check (12 atoms, 360 k-points): 45 s on 4 vCPUs (Intel Xeon).", "r²SCAN single point (12 atoms, 360 k-points): 11 s on 16 vCPUs (AMD EPYC).", "Together these used 8.7 vCPU-minutes."]}}